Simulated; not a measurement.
{"formula": "C4H14CaN2O7", "space_group": "P-1", "property": "effective masses", "method": {"name": "r²SCAN+rVV10 without spin–orbit coupling or phonons, as the bare bands' conductivity masses, averaged over each edge's carriers at 300 K", "program": "The DFT code and BoltzTraP2 26.3.1"}, "notes": ["A carrier's mass is the harmonic mean over directions.", "The distance to the next band is the least at one k-point, among the states within 0.1 eV of the edge.", "Coordinates of k are in the reciprocal axes of the conventional cell.", "The remaining notes are on the crystal's structure and ground state.", "The gap in r²SCAN+rVV10 is typically 20 to 30% too narrow, by our tests."], "caution": "Some of these results are doubtful; see the notes after them.", "values": {"electron_mass_mₑ": 4.0, "electron_masses_by_direction_mₑ": {"at 7° from a": 1.6, "at 17° from the normal to the ac plane": 11, "at 8° from the normal to the ab plane": 20}, "electron_density_of_states_mass_mₑ": 4.6, "effective_density_of_conduction_states_at_300_K_per_cm3": 2.5e+20, "conduction_bottom_at": "zone-boundary point k = (0, 0.5, 0)", "distance_to_the_next_conduction_band_eV": 0.32, "hole_mass_mₑ": 3.0, "hole_masses_by_direction_mₑ": {"along a": 1.1, "at 15° from the normal to the ab plane": 22, "at 20° from b": 42}, "hole_density_of_states_mass_mₑ": 5.3, "effective_density_of_valence_states_at_300_K_per_cm3": 3e+20, "valence_top_at": "zone-boundary point k = (0.5, 0, −0.5)", "distance_to_the_next_valence_band_eV": 0.0}, "structure": {"cell": {"a": 5.936, "b": 9.491, "c": 9.144, "alpha": 82.14, "beta": 88.54, "gamma": 76.95}, "sites": [["Ca", "2i", 0.2181, 0.1137, 0.3866], ["C", "2i", 0.1108, 0.8863, 0.8977], ["C", "2i", 0.0331, 0.2186, 0.0327], ["C", "2i", 0.1628, 0.4727, 0.2847], ["C", "2i", 0.4211, 0.4066, 0.3055], ["O", "2i", 0.0628, 0.9438, 0.7657], ["O", "2i", 0.1526, 0.8622, 0.4708], ["O", "2i", 0.2705, 0.9088, 0.9717], ["O", "2i", 0.4006, 0.7708, 0.2349], ["O", "2i", 0.3936, 0.056, 0.6354], ["O", "2i", 0.4412, 0.5176, 0.7484], ["O", "2i", 0.4782, 0.2792, 0.3747], ["N", "2i", -0.0237, 0.619, 0.6334], ["N", "2i", 0.2566, 0.1893, 0.1072], ["H", "2i", -0.0656, 0.3282, 0.048], ["H", "2i", 0.1296, 0.5854, 0.3099], ["H", "2i", -0.0268, 0.6097, 0.5242], ["H", "2i", 0.2033, 0.824, 0.3778], ["H", "2i", 0.1455, 0.5869, 0.668], ["H", "2i", 0.124, 0.4823, 0.1669], ["H", "2i", 0.0449, 0.2127, 0.9138], ["H", "2i", 0.2758, 0.8063, 0.5413], ["H", "2i", 0.2753, 0.0154, 0.6968], ["H", "2i", 0.3451, 0.8172, 0.134], ["H", "2i", 0.3406, 0.2698, 0.0731], ["H", "2i", 0.4379, 0.1302, 0.6879], ["H", "2i", 0.3595, 0.0992, 0.0721], ["H", "2i", 0.4601, 0.665, 0.2324]], "relaxed_in": "r²SCAN+rVV10", "starting_structure": "a measured one from the Crystallography Open Database"}, "ground_state": {"method": "r²SCAN+rVV10", "program": "dft", "energy_above_hull_meV_per_atom": 76, "magnetic_order": "none"}, "notes_on_the_results": {"notes": ["The remaining notes are on the crystal's structure and ground state.", "The crystal's relaxation moved far from the starting structure."], "on_the_method": {"known_error": "We have no test on bands as narrow as its electrons' and holes', whose masses depend strongly on the functional, and whose real carriers often hop as small polarons."}}, "run_times": {"this_property": ["r²SCAN+rVV10 single point with band energies, 5 runs (56 atoms, 24 k-points): from 23 s (bands at 58 k-points) to 77 s (bands at 320 k-points) on 16 vCPUs, summing to 3.5 min.", "BoltzTraP2, band interpolation and Boltzmann transport (56 atoms, 6 bands, 587 irreducible k-points): 6 s on 4 vCPUs (AMD EPYC).", "Together these used 56 vCPU-minutes."]}}